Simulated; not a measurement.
{"formula": "CsK2Au3P2", "space_group": "R-3m", "property": "band gap", "method": {"name": "HSE06, without phonons or spin–orbit coupling, but for the values that name the coupling", "program": "dft", "known_error": "In our tests on 150 semiconductors to which it gave 1 to 4 eV, HSE06 missed the measured gap by 0.3 eV on average, and was up to about 1 eV too narrow in ionic ones."}, "notes": ["The change that spin–orbit coupling makes to the gap is from HSE06 made self-consistent with it.", "In our tests on 16 gaps under 4 eV, HSE06 with the coupling was 0.2 eV narrower than measured on average, and it can be 1 eV narrower in an ionic crystal.", "Coordinates of k are in the reciprocal axes of the conventional cell."], "structure": {"cell": {"a": 6.13, "c": 20.006}, "sites": [["Cs", "3a", 0, 0, 0], ["K", "6c", 0, 0, 0.4127], ["Au", "9d", 0.5, 0, 0.5], ["P", "6c", 0, 0, 0.2481]], "relaxed_in": "r²SCAN+rVV10", "starting_structure": "a calculated one from the Open Quantum Materials Database"}, "values": {"band_gap_eV": 1.66, "gap_type": "direct", "valence_top_at": "zone-boundary point k = (0, 0, 1.5)", "conduction_bottom_at": "zone-boundary point k = (0, 0, 1.5)", "least_direct_gap_eV": 1.66, "band_gap_with_spin_orbit_eV": 1.41, "least_direct_gap_with_spin_orbit_eV": 1.41}, "ground_state": {"method": "r²SCAN+rVV10", "program": "dft", "energy_above_hull_meV_per_atom": 0, "band_gap_eV": 1.33, "band_gap_with_spin_orbit_eV": 1.07, "magnetic_order": "none"}, "run_times": {"this_property": ["HSE06 single point with band energies, 2 runs (8 atoms): 9 s (25 k-points, bands at 1 k-point) and 27 s (108 k-points, bands at 3 k-points) on 16 vCPUs (AMD EPYC).", "HSE06+SOC single point with band energies (8 atoms, 25 k-points, bands at 1 k-point): 43 s on 16 vCPUs (AMD EPYC).", "Together these used 21 vCPU-minutes."]}}